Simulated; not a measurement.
{"formula": "Zn2As2O7", "space_group": "C2/c", "property": "elastic stiffness", "method": {"name": "r²SCAN, from the stresses under strains of about 1% with the atoms relaxed, at 0 K", "program": "dft", "known_error": "In our tests of r²SCAN on semiconductors and insulators without moments, the bulk modulus was typically 6% from the measured one (167 crystals), and the shear modulus 4%, mostly too high (57)."}, "notes": ["The constants are the independent ones, in Voigt's notation, with x along a and y in the plane of a and b.", "The first three moduli are a polycrystal's, as Hill's means of Reuss's and Voigt's bounds, and they give the sound speeds and the Debye temperature. The hydrostatic bulk modulus is a single crystal's, in the limit of zero pressure. The minimum conductivity is Cahill's estimate of what vibrations alone would carry in the same solid fully disordered, at high temperature, and isn't the crystal's.", "An elastically stable crystal can still have unstable vibrations.", "The remaining notes are on the crystal's structure and ground state.", "A crystal with this formula and space group has been made, but this one began from another, predicted structure, and needn't have the same arrangement of atoms.", "The gap in r²SCAN is typically 20 to 30% too narrow, by our tests."], "caution": "Some of these results are doubtful; see the notes after them.", "structure": {"cell": {"a": 7.063, "b": 8.388, "c": 9.681, "beta": 108.44}, "sites": [["Zn", "8f", 0.0351, 0.1848, 0.4834], ["As", "8f", 0.2084, 0.4969, 0.7042], ["O", "4e", 0, 0.565, 0.25], ["O", "8f", 0.1059, 0.0125, 0.6365], ["O", "8f", 0.172, 0.3409, 0.1022], ["O", "8f", 0.2472, 0.3353, 0.6136]], "relaxed_in": "r²SCAN", "starting_structure": "a calculated one from the Alexandria database"}, "values": {"bulk_modulus_GPa": 71.5, "shear_modulus_GPa": 37.5, "young_modulus_GPa": 95.8, "poisson_ratio": 0.28, "elastically_stable": true, "elastic_constants_GPa": {"C11": 65.7, "C12": 41.7, "C13": 52.7, "C22": 174, "C23": 91.7, "C33": 177, "C44": 51.3, "C55": 45.1, "C66": 29.6, "C15": 17.5, "C25": 13.1, "C35": 25.2, "C46": -5.0}, "density_g_per_cm3": 4.79, "hydrostatic_bulk_modulus_GPa": 55.3, "bulk_modulus_bounds_GPa": [55.3, 87.8], "shear_modulus_bounds_GPa": [34.4, 40.6], "universal_anisotropy_index": 1.5, "bulk_over_shear_modulus": 1.91, "young_moduli_along_x_y_z_GPa": [46.0, 123, 110], "linear_compressibilities_along_x_y_z_per_TPa": [14.8, 2.12, 1.13], "longitudinal_sound_speed_km_per_s": 5.04, "transverse_sound_speed_km_per_s": 2.8, "mean_sound_speed_km_per_s": 3.12, "debye_temperature_K": 401, "minimum_lattice_thermal_conductivity_W_per_m_K": 1.1}, "ground_state": {"method": "r²SCAN", "program": "dft", "energy_above_hull_meV_per_atom": 1, "magnetic_order": "none"}, "notes_on_the_results": {"notes": ["The crystal is so anisotropic that its polycrystal's bulk modulus, and what follows from that, is only a rough guide."]}, "run_times": {"this_property": ["r²SCAN relaxation in a fixed cell for the elastic constants, 9 runs (22 atoms, 72 k-points): from 9 s (1 step) to 52 s (6 steps) on 16 vCPUs, summing to 4.0 min."]}}